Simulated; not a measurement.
{"formula": "Mg3MnSe4", "space_group": "Pmn2_1", "property": "electric field gradients and quadrupole couplings", "method": {"name": "r²SCAN+rVV10", "program": "dft", "known_error": "In our tests on 74 crystals, none a known magnet or with a U, 83 quadrupole couplings lay typically 10% from the measured ones, but small ones can be far off, and in four salts with nearly degenerate d orbitals Fe's Mössbauer splittings were mostly 1.6 to 3 times too large."}, "notes": ["The gradients are for atoms at rest. Vzz is the tensor's principal value of largest size. A coupling is the size of eQVzz/h, for the isotope's tabulated quadrupole moment Q (Stone, IAEA, INDC(NDS)-0833, 2021). A site's number counts its element's sites in the structure's order.", "The gradients are those of the magnetic state, whose order, uneven filling of the orbitals or slight distortion can give a site a gradient or an asymmetry that the structure's symmetry forbids. Where it makes a site's atoms differ, the largest is given. An NQR line leaves out the hyperfine field of that order, which would split it.", "The remaining notes are on the crystal's structure and ground state.", "Without a U, the gap in r²SCAN+rVV10 of a compound with moments on an open d shell can be several times too narrow.", "r²SCAN+rVV10 can choose the wrong magnetic order, or give one to a crystal that really has none."], "values": {"sites": {"Mg1": {"Vzz_1e21_V_per_m2": 0.103, "asymmetry": 0.32, "isotope": "25Mg", "quadrupole_coupling_size_MHz": 0.493, "highest_NQR_line_MHz": 0.145}, "Mg2": {"Vzz_1e21_V_per_m2": 0.097, "asymmetry": 0.24, "isotope": "25Mg", "quadrupole_coupling_size_MHz": 0.469, "highest_NQR_line_MHz": 0.139}, "Mn": {"Vzz_1e21_V_per_m2": 0.118, "asymmetry": 0.49, "Vzz_axis": "towards a neighbouring Se", "isotope": "55Mn", "quadrupole_coupling_size_MHz": 0.94, "highest_NQR_line_MHz": 0.27}, "Se1": {"Vzz_1e21_V_per_m2": 1.81, "asymmetry": 0.16}, "Se2": {"Vzz_1e21_V_per_m2": 1.64, "asymmetry": 0.08}, "Se3": {"Vzz_1e21_V_per_m2": 1.74, "asymmetry": 0.08}}}, "structure": {"cell": {"a": 8.386, "b": 7.261, "c": 6.782}, "sites": [["Mg", "2a", 0, 0.1652, 0], ["Mg", "4b", 0.2504, 0.6671, -0.0004], ["Mn", "2a", 0, 0.8327, 0.4993], ["Se", "2a", 0, 0.1633, 0.6207], ["Se", "2a", 0, 0.8322, 0.1249], ["Se", "4b", 0.2483, 0.6678, 0.6204]], "relaxed_in": "r²SCAN+rVV10", "starting_structure": "a guess, made by putting other elements into another crystal's structure, and relaxing or resizing it with learned potentials"}, "ground_state": {"method": "r²SCAN+rVV10", "program": "dft", "energy_above_hull_meV_per_atom": 29, "magnetic_order": "antiferromagnetic"}, "notes_on_the_results": {"notes": ["By Löwdin's projections, Mn's d orbitals hold 5.33 electrons, and dxy + dx²−y² − (dxz + dyz)/2 − dz² is 0.00, with z along the axis of Vzz. These counts move charge from anions to cations, so they compare only between sites with like neighbours, and to about 0.03 electron. A positive imbalance makes Vzz more positive, but uneven p orbitals, which aren't counted, often outweigh it."]}, "run_times": {"this_property": ["r²SCAN+rVV10 single point with electric field gradients (32 atoms, 54 k-points, spin-polarised): 91 s on 16 vCPUs (AMD EPYC).", "r²SCAN+rVV10 single point (32 atoms, 54 k-points, spin-polarised): 99 s on 16 vCPUs (AMD EPYC).", "Together these used 51 vCPU-minutes."]}}